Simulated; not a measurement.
{"formula": "CaYbAgSi3", "space_group": "Fmmm", "property": "relaxed structure and formation energy", "method": {"name": "r²SCAN", "program": "dft", "known_error": "On alloys and other crystals with few anions or none in our tests, it missed measured formation enthalpies by 0.05 eV per atom and volumes by 1.5% on average. Its competing phases and elements may have used any of our builds. Put on one zero, their energies agreed within 0.13 meV per atom in nine of ten, but about one magnetic run in fifty ended in another state."}, "notes": ["A learned potential took the relaxation's first steps, and DFT finished it. No distortion of lower symmetry was looked for, except any that an order of spins or orbitals brings, so the crystal may be unstable against one.", "The values with spin–orbit coupling rest on a further run, with no atom moved. All the others leave it out.", "The hull is built from a list of measured and predicted phases of these elements, in the same method. Most of those were relaxed by a learned potential and then loosely by DFT, which in a few left the potential's cell as it was.", "In our tests the cohesive energies of 22 transition metals missed by 0.4 eV per atom on average, and a compound carries its elements' errors in proportion.", "The states at the Fermi level are averaged over about 0.1 eV.", "A label such as Si1 counts that element's sites, in the structure's order.", "The formation energy is relative to fcc Ca, fcc Yb, fcc Ag and diamond Si.", "Our list of phases has no other structure of this formula, so none was compared.", "r²SCAN binds trivalent Yb too weakly, by about 0.6 eV for each Yb atom beyond its usual error, and divalent YbCl₂ by 0.4, in our tests against measurement. It also puts Yb's filled 4f levels too high, which narrows the gap of a compound of divalent Yb or closes it."], "structure": {"cell": {"a": 8.257, "b": 8.386, "c": 14.367}, "sites": [["Ca", "8f", 0.25, 0.25, 0.25], ["Yb", "8h", 0, 0.2554, 0], ["Ag", "8i", 0, 0, 0.1674], ["Si", "8i", 0, 0, 0.3395], ["Si", "16n", 0.2455, 0, 0.4197]], "relaxed_in": "r²SCAN", "before_relaxation": {"source": "a calculated one from the Open Quantum Materials Database", "space_group": "Fmmm", "cell": {"a": 8.334, "b": 8.501, "c": 14.373}, "sites": [["Ca", "8f", 0.25, 0.25, 0.25], ["Yb", "8h", 0, 0.2503, 0], ["Ag", "8i", 0, 0, 0.1661], ["Si", "8i", 0, 0, 0.339], ["Si", "16n", 0.2432, 0, 0.4193]]}}, "values": {"formation_energy_eV_per_atom": -0.553, "energy_above_hull_meV_per_atom": 0, "cohesive_energy_eV_per_atom": 4.05, "band_gap_eV": 0.0, "states_at_fermi_level_per_eV_per_atom": 0.35, "unenhanced_sommerfeld_coefficient_mJ_per_K2_per_mol_of_atoms": 0.83, "density_g_per_cm3": 5.41, "volume_Å3_per_atom": 20.73, "magnetic_order": "none", "formation_energy_with_spin_orbit_eV_per_atom": -0.556, "band_gap_with_spin_orbit_eV": 0.0, "states_at_fermi_level_with_spin_orbit_per_eV_per_atom": null, "dimensions_of_bonding": 3, "is_polar": false, "nearest_neighbours_Å": {"Si–Si": 2.31, "Ag–Si": 2.45, "Yb–Si": 3.09, "Ca–Ag": 3.17}, "neighbours": {"Ca": "4 Ag at 3.17 Å and 8 Si (4 at 3.21 and 4 at 3.22 Å)", "Yb": "10 Si (2 at 3.09, 4 at 3.11 and 4 at 3.21 Å) and 2 Ag at 3.22 Å", "Ag": "3 Si (2 at 2.45 and 1 at 2.47 Å), 4 Ca at 3.17 Å and 2 Yb at 3.22 Å", "Si1": "2 Si at 2.33 Å, 1 Ag at 2.47 Å, 2 Yb at 3.09 Å and 4 Ca at 3.21 Å", "Si2": "2 Si at 2.31 and 2.33 Å, 1 Ag at 2.45 Å, 4 Yb (2 at 3.11 and 2 at 3.21 Å) and 2 Ca at 3.22 Å"}, "lowest_mixture_of_other_formulas": [{"formula": "Ca2AgSi3", "space_group": "Fmmm", "share_of_atoms": 0.5, "formation_energy_eV_per_atom": -0.516, "structure_is_from": "the Materials Project"}, {"formula": "Yb2AgSi3", "space_group": "Fmmm", "share_of_atoms": 0.5, "formation_energy_eV_per_atom": -0.579, "structure_is_by_analogy": true}], "energy_above_that_mixture_meV_per_atom": -5}, "notes_on_the_results": {"notes": ["No lower state came from starting with parallel or opposed spins."]}, "run_times": {"relaxation_and_ground_state": ["The learned potential PET-MAD, first guess at the structure, which DFT may not use (12 atoms): 15 s on 4 vCPUs (AMD EPYC).", "r²SCAN single point, 7 runs (12 atoms): from 14 s (144 k-points, light settings) to 60 s (144 k-points, spin-polarised, light settings) on 4 vCPUs (Intel Xeon), summing to 3.5 min.", "r²SCAN single point, 5 runs: from 9 s (24 atoms, 72 k-points, spin-polarised, light settings) to 37 s (24 atoms, 108 k-points, spin-polarised, light settings) on 16 vCPUs, summing to 1.8 min.", "r²SCAN relaxation (12 atoms, 147 k-points, 6 steps): 13 s on 16 vCPUs (Intel Xeon).", "r²SCAN single point with band energies (12 atoms, 192 k-points, bands at 160 k-points): 21 s on 16 vCPUs (Intel Xeon).", "r²SCAN single point with density of states (12 atoms, 75 k-points, 600-point k-mesh for the density of states): 11 s on 16 vCPUs (Intel Xeon).", "r²SCAN+SOC single point with density of states (12 atoms, 75 k-points, 600-point k-mesh for the density of states): 17 s on 16 vCPUs (AMD EPYC).", "Together these used 61 vCPU-minutes."]}}